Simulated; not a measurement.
{"title": "On bare rutile TiO₂(110), one Ti atom takes 2 acac", "sort": "removal by an acid", "process": "A model of a step in thermal atomic layer etching. Materials and reagents are varied systematically, so this pair needn't be a known or workable etch.", "surface": "bare rutile TiO₂(110). The reacting atom is one of the top Ti atoms, chosen for its low coordination. It starts with 5 O as neighbours.", "notation": "Each energy is that of its equation's right side less the left, so it's negative where energy is released. What isn't in square brackets is a gas. acac is acetylacetonate.", "series": [{"series": "On oxides, a metal atom takes 2 acac", "what_changes": "the surface", "here": "bare rutile TiO₂(110)"}, {"series": "On the (110) face of a rutile dioxide, a metal atom takes 2 acac", "what_changes": "the compound", "here": "TiO₂"}, {"series": "On bare rutile TiO₂(110), one Ti atom takes 2 of an anionic ligand", "what_changes": "the ligand", "here": "acac"}, {"series": "On bare rutile TiO₂(110), one Ti atom takes one acac after another", "what_changes": "their number", "here": 2}], "method": {"slab": "The slab was cut from the bulk crystal, with 3 trilayers, of which the lowest is held. Its back has split water, which stands in for the crystal below. For this record DFT relaxed all but the 54 held atoms of the slab's 126 (Ti₃₆H₁₂O₇₈), in a periodic cell of 10.97 by 10.97 Å at 72° (1.15 nm²) that is 30 Å high.", "dft": "Plane-wave PAW DFT in our DFT code, with a cutoff of 570 eV (around which the plane waves fade out), the Γ point alone, Gaussian smearing of 0.02 eV and a dipole correction. Each gas is one molecule in a box, at the same cutoff. Structures were converged on r²SCAN+rVV10's own forces, to 0.03 eV/Å unless a doubt says otherwise, by our optimiser, in which a learned potential only chooses the next point. Each energy is then a single point with a search for lower electronic states, magnetic ones included. The values in HSE06-D3(BJ), rev-vdW-DF2, RPBE and ωB97M-V are such single points on r²SCAN+rVV10's structures, and not those methods' own minima or saddles. RPBE has no dispersion term, so can put a state that dispersion binds, as it does a large adsorbed molecule, far too high.", "search": "Each changed surface was searched with the potential PET-MAD-S 1.6, learned from r²SCAN without spin, with D3(BJ) added, in 432 to 480 relaxations from random starts, short hot dynamics, ligands placed anew, hops of anions and hops of protons. Only forms in which every ligand is whole and bonded to the reacting atom, and no other metal atom has moved by over 1.6 Å, were counted. Those counts include a deeper search, from new starts and with more moves of anions, for the surface with 1 acac on its Ti atom and 1 H on its O atoms and the surface with 2 acac on its Ti atom and 2 H on its O atoms. More starts were then made from these states' forms and their relatives' (with other ligands, or more or fewer, on this slab or a like one), and most were first relaxed and ranked with a second learned potential. Such a start led DFT to the given form of [the surface with 2 acac on its Ti atom and 2 H on its O atoms]. This record's counts and times leave out that ranking, and the starts that weren't kept. Molecules' shapes and spins were searched with the learned potential OrbMol-v2. DFT relaxed the lowest one or few of each, and its own lowest is given. A lower form may exist."}, "known_errors": ["This sort missed our check against whether acetylacetone etches oxide powders continuously, a little or not at all, which tests only an order. Over 9 cases, the energy of an atom's whole removal from one flat face in r²SCAN+rVV10 put 7 of 20 like pairs (35%) in the measured order, where the mark was 75% and chance gives 50%. So these energies alone don't tell which oxides an acid etches. No other acid was tested. Split afterwards, 4 of 6 pairs of one valence were right, but only 3 of the other 14. The likely reason is that these energies lack the entropy of the gas that is used up, and so favour a metal that takes more ligands.", "A search with twice the effort and another seed led DFT to a form of one of the changed surfaces over 0.1 eV lower in 11 of 46 repeated cases (by up to 1.33 eV). Those repeats were made without any deeper search. On halides, slabs with 1.5 to 2.1 times the atoms changed 12 cases' energies by 0.076 eV on average (2.1% of their mean size), and by at most 0.22. VASP, on the same structures and where it found the same total moments, changed 26 cases' energies by 0.035 eV on average (1.3% of their mean size), and by at most 0.18. A finer k-mesh changed 24 cases' energies by 0.007 eV on average (0.2% of their mean size), and by at most 0.08.", "With two or more ligands on the atom, one search alone can miss a far lower form. ", "Molecules and crystals passed our check of the changes between like cases, against measured or tabulated enthalpies, which include the vibrations that these energies lack. r²SCAN+rVV10's mean errors, with their shares of the enthalpies' mean size, were 0.17 eV (5%) for 19 sublimations of halides, 0.10 eV (9%) for 13 gaseous dimers and adducts, 0.31 eV (33%) for 9 gas reactions that each exchange two to four F for Cl (half of it from InF₃ alone) and 0.33 eV (35%) for 4 reactions that form gaseous acetylacetonates. In the first two groups its values mostly lie above the enthalpies. On r²SCAN+rVV10's structures the four shares were 4, 8, 50 and 52% in HSE06-D3(BJ); 11, 10, 39 and 46% in rev-vdW-DF2; 43, 42, 41 and 53% in RPBE; 4, 5, 35 and 24% in ωB97M-V.", "Energies are electronic ones, extrapolated to no smearing, with no zero-point, thermal or entropy terms and no spin–orbit coupling. They hold for this slab and coverage, and the slab's size wasn't varied for this case.", "These are differences between minima. No barrier was calculated, nor any decomposition of the ligands, and each gas is the one written molecule, though some would condense or form larger ones."], "doubts": ["Some of these results are doubtful; see the notes after them."], "values": [{"quantity": "energy to take up the last ligand from its acid", "definition": "[the surface with 1 acac on its Ti atom and 1 H on its O atoms] + Hacac → [the surface with 2 acac on its Ti atom and 2 H on its O atoms]", "eV": {"r²SCAN+rVV10": -0.66, "HSE06-D3(BJ)": -0.54, "rev-vdW-DF2": -0.48, "RPBE": 0.9, "ωB97M-V": -0.73}, "agreement": "The 4 methods with dispersion agree on the sign, and span 0.25 eV, or 38% of r²SCAN+rVV10's value. RPBE, without dispersion, has the opposite sign to r²SCAN+rVV10."}], "notes": ["In the search for the surface with 2 acac on its Ti atom and 2 H on its O atoms, the learned potential met a form 1.28 eV below the given one, in which a ligand was no longer bonded to the reacting atom, and which DFT didn't calculate. That form was passed over, so the state may be metastable.", "With 2 acac, the Ti atom has moved 5.3 Å from its site, and is already partly removed."], "states": {"about": "All of these are r²SCAN+rVV10's, unless a key names another method. An atom's number is its place in the cell, and a bonded neighbour is any atom within about 1.3 times the sum of the covalent radii. A slab's gap and edges are those of the whole thin slab at its k-points, surface states and underside included, so they aren't the material's own. The dipole is the whole cell's, and is positive where its positive end is on top. Numbers differ from state to state. Positions are those of the reacting atom, its ligands and their bonded neighbours, or of the atoms around a vacancy, with the vacuum along +z.", "each": [{"state": "the starting surface", "formula": "Ti₃₆H₁₂O₇₈", "bonded_neighbours_Å": {"Ti98": "O86 1.79, O110 1.94, O109 1.94, O119 1.94, O118 1.94"}, "bonds_that_tie_it_to_the_surface_Å": {"Ti98": [1.79, 1.94, 1.94, 1.94, 1.94]}, "bader_charges_e": {"Ti98": 2.33}, "gap_eV": {"r²SCAN+rVV10": 2.27, "HSE06-D3(BJ)": 3.43}, "band_edges_from_the_vacuum_eV": {"r²SCAN+rVV10": {"highest_filled": -7.53, "lowest_empty": -5.26}, "HSE06-D3(BJ)": {"highest_filled": -8.27, "lowest_empty": -4.84}}, "dipole_e_Å": -0.52, "positions_Å": "O86 2.40 1.74 12.84; Ti98 2.40 1.73 14.64; O109 0.49 1.84 14.97; O110 2.87 3.58 14.97; O118 1.93 -0.13 14.95; O119 4.31 1.62 14.95"}, {"state": "the surface with 1 acac on its Ti atom and 1 H on its O atoms", "formula": "Ti₃₆C₅H₂₀O₈₀", "other_starts_relaxed_by_dft_lie_higher_by_eV": [0.1, 0.16], "bonded_neighbours_Å": {"Ti98": "O128 1.93, O110 1.93, O109 1.94, O119 1.97, O118 1.98, O86 2.01", "H127": "O123 0.97"}, "bonds_that_tie_it_to_the_surface_Å": {"Ti98": [1.93, 1.94, 1.97, 1.98, 2.01]}, "ligands'_bonds_to_metal_atoms_Å": ["acac: O128–Ti98 1.93, O134–Ti99 1.98"], "rise_from_its_starting_place_Å": 0.24, "bader_charges_e": {"Ti98": 2.38, "O128": -1.22, "O134": -1.24, "sum over the ligands": -0.53}, "gap_eV": {"r²SCAN+rVV10": 2.23, "HSE06-D3(BJ)": 3.15}, "dipole_e_Å": 0.25}, {"state": "the surface with 2 acac on its Ti atom and 2 H on its O atoms", "formula": "Ti₃₆C₁₀H₂₈O₈₂", "other_starts_relaxed_by_dft_lie_higher_by_eV": [0.32, 0.34, 0.38, 0.44], "bonded_neighbours_Å": {"Ti98": "O121 1.80, O126 1.84, O143 1.94, O120 2.01, O129 2.14, O149 2.17", "H127": "O110 0.98", "H128": "O118 0.98"}, "bonds_that_tie_it_to_the_surface_Å": {"Ti98": [1.8, 1.84, 2.01]}, "ligands'_bonds_to_metal_atoms_Å": ["acac: O129–Ti98 2.14, O129–Ti100 2.30, O135–Ti101 1.98", "acac: O143–Ti98 1.94, O149–Ti98 2.17, O149–Ti99 2.31"], "rise_from_its_starting_place_Å": 2.14, "bader_charges_e": {"Ti98": 2.29, "O129": -1.28, "O135": -1.23, "O143": -1.23, "O149": -1.26, "sum over the ligands": -1.24}, "gap_eV": {"r²SCAN+rVV10": 2.24, "HSE06-D3(BJ)": 3.35}, "band_edges_from_the_vacuum_eV": {"r²SCAN+rVV10": {"highest_filled": -5.49, "lowest_empty": -3.25}, "HSE06-D3(BJ)": {"highest_filled": -6.15, "lowest_empty": -2.79}}, "dipole_e_Å": 0.78, "positions_Å": "Ti98 -3.79 2.77 16.78; Ti99 -6.23 3.31 14.66; Ti100 -3.90 5.26 14.67; Ti101 -1.41 6.82 14.83; O110 -8.13 3.63 14.79; O118 -9.01 -0.21 14.89; O120 -4.24 3.30 14.90; O121 -2.11 2.70 16.13; O126 -4.19 1.10 16.13; H127 -8.59 2.93 14.28; H128 -8.51 0.56 14.54; O129 -3.71 4.91 16.94; C130 -4.10 5.79 17.82; C131 -5.44 5.58 18.46; C132 -3.36 6.89 18.22; C133 -2.09 7.32 17.78; C134 -1.41 8.45 18.50; O135 -1.45 6.82 16.82; H136 -6.20 5.49 17.68; H137 -5.44 4.64 19.02; H138 -5.69 6.40 19.12; H139 -3.81 7.50 18.99; H140 -0.42 8.12 18.82; H141 -1.27 9.27 17.80; H142 -1.98 8.81 19.36; O143 -3.87 2.47 18.69; C144 -4.82 1.94 19.39; C145 -4.38 1.38 20.70; C146 -6.14 1.88 18.98; C147 -6.67 2.43 17.80; C148 -8.13 2.30 17.55; O149 -5.94 3.04 16.94; H150 -3.64 0.59 20.53; H151 -5.21 0.98 21.28; H152 -3.88 2.16 21.28; H153 -6.84 1.40 19.65; H154 -8.65 1.88 18.40; H155 -8.27 1.65 16.68; H156 -8.56 3.27 17.28"}, {"state": "Hacac", "formula": "C₅H₈O₂", "bonded_neighbours_Å": {"H1": "O8 1.03"}, "bader_charges_e": {"H1": 0.65, "O8": -1.2}}]}, "notes_on_the_results": {"doubts": ["Binding on this face swings with the number of layers. On the bare slab, split water is bound about 0.1 eV (8%) more strongly than the mean for six and seven layers, and NH₃ within 2% of it. The slab's highest filled level lies in its lower half, about 0.3 eV inside the upper half's gap."]}, "run_times": ["r²SCAN+rVV10 relaxation in our DFT code, with the learned potential PET-MAD choosing the steps, 9 runs (126 to 156 atoms): 46 to 363 s each on 16 vCPUs (AMD EPYC, AMD EPYC 9755).", "r²SCAN+rVV10 single point in our DFT code, with a search for lower electronic states, 9 runs (126 to 156 atoms): 83 to 214 s each on 16 vCPUs (AMD EPYC, AMD EPYC 9755).", "search for low forms with the learned potential PET-MAD and D3(BJ), 6 runs (129 to 156 atoms): 1,886 to 6,318 s each on 16 vCPUs (AMD EPYC, Intel Xeon).", "search for low forms with the learned potential PET-MAD and D3(BJ) (126 atoms): 2,694 s on 32 vCPUs (AMD EPYC).", "rev-vdW-DF2 single point in our DFT code, with a search for lower electronic states, 3 runs (126 to 156 atoms): 41 to 135 s each on 16 vCPUs (AMD EPYC, AMD EPYC 9755).", "RPBE single point in our DFT code, with a search for lower electronic states, 3 runs (126 to 156 atoms): 26 to 101 s each on 16 vCPUs (AMD EPYC, AMD EPYC 9755).", "HSE06-D3(BJ) single point in our DFT code, with a search for lower electronic states, 2 runs (126 to 141 atoms): 18 to 19 s each on one H200.", "ωB97M-V single point in our DFT code, with a search for lower electronic states, 2 runs (126 to 156 atoms): 35 to 50 s each on one H100.", "ωB97M-V single point in our DFT code, with a search for lower electronic states (141 atoms): 34 s on one H200.", "HSE06-D3(BJ) single point in our DFT code, with a search for lower electronic states (156 atoms): 29 s on one H100.", "search for a molecule's low forms with the learned potential OrbMol-v2 (15 atoms): 105 s on 8 vCPUs (AMD EPYC).", "r²SCAN+rVV10 relaxation of a molecule in our DFT code, with the learned potential OrbMol-v2 choosing the steps (15 atoms): 28 s on 16 vCPUs (AMD EPYC).", "r²SCAN+rVV10 single point of a molecule in our DFT code, with a search for lower electronic states (15 atoms): 48 s on 8 vCPUs (AMD EPYC).", "rev-vdW-DF2 single point of a molecule in our DFT code, with a search for lower electronic states (15 atoms): 30 s on 8 vCPUs (AMD EPYC).", "RPBE single point of a molecule in our DFT code, with a search for lower electronic states (15 atoms): 18 s on 8 vCPUs (AMD EPYC).", "HSE06-D3(BJ) single point of a molecule in our DFT code, with a search for lower electronic states (15 atoms): 13 s on one H200.", "ωB97M-V single point of a molecule in our DFT code, with a search for lower electronic states (15 atoms): 21 s on one H200."]}